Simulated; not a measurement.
{"formula": "Sc2CoPt", "space_group": "P4/mmm", "property": "magnetocrystalline anisotropy and orbital moments", "method": {"name": "r²SCAN with spin–orbit coupling, in the projected form, by second variation, summed by tetrahedra", "program": "dft", "known_error": "On 20 ferromagnetic metals in our tests, given their measured structures and orders, it had the measured easy direction for 16 and the anisotropy constant within a factor of two for 10, but another order can reverse its sign. r²SCAN has no unique form for spins that can tilt. On 60 random magnets with small cells, in the DFT code but with smearing, older PAW data and coarser k-meshes, the spin–orbit part in its multicollinear form, which we trust less, differed from the projected form's by a median of 21%, and had the other sign for 6. In the projected form, second variation came within 10% of self-consistent runs for 56 of the 58 of those that had both."}, "notes": ["With so heavy an element, second variation can be a third off a self-consistent result.", "The anisotropy is for 0 K, and includes the dipolar energy. We haven't tested the orbital moments against measurements.", "The remaining notes are on the crystal's structure and ground state.", "r²SCAN can give a metal moments that are too large, or that the real one lacks, and can choose the wrong order."], "structure": {"cell": {"a": 4.524, "c": 3.285}, "sites": [["Sc", "2e", 0, 0.5, 0.5], ["Co", "1a", 0, 0, 0], ["Pt", "1c", 0.5, 0.5, 0]], "relaxed_in": "r²SCAN", "starting_structure": "a calculated one from the Alexandria database"}, "values": {"anisotropy_constant_MJ_per_m3": -7.54, "anisotropy_energy_meV_per_magnetic_atom": -3.2, "easy_plane_at_right_angles_to": "c", "direction_is_clear_of_the_k_point_error": true, "spin_magnetisation_T": 0.13, "orbital_moments_μB": {"spins along c": {"Sc": -0.028, "Co": 0.042, "Pt": 0.031}, "spins along a": {"Sc": -0.01, "Co": 0.048, "Pt": 0.022}}}, "ground_state": {"method": "r²SCAN", "program": "dft", "energy_above_hull_meV_per_atom": 0, "magnetic_order": "ferromagnetic"}, "notes_on_the_results": {"notes": ["Spin–orbit coupling is added to the collinear state by second variation. In r²SCAN the spin moments within atomic spheres are Sc −0.18, Co 1.51, Pt 0.09 μB.", "The spins lie in the plane at right angles to c. Along c they cost 3.16 meV per magnetic atom more, so K = −7.54 MJ/m³, to within about 0.32 from the k-points and how they are summed.", "In meV per magnetic atom, the energy along a less that along c is made of −3.07 from spin–orbit coupling in second variation with smearing, −0.10 from removing the smearing and +0.00 from the dipolar fields between the atoms (without a sample's shape). Half the change in each element's spin–orbit energy is Sc +0.10, Co −0.06, Pt −2.93. That splits what two elements cause together equally between them, and would add up to the first part if second order were exact.", "Orbital moments are means over a site's atoms, projected on orthogonalised (Löwdin) atomic orbitals, in second variation, and positive where parallel to the atom's spin.", "The anisotropy field 2|K|/M would be 144.1 T, but no field, magnetic hardness or energy product is given as a value where μ₀M is under 0.2 T.", "The dipolar part is summed over the spin density of the run without spin–orbit coupling. It leaves out each atom's field on itself, taking an atom to be all the points that lie nearest to it.", "In its projected form, r²SCAN sees the spin density only along the direction that is being tested, so a tilt of the spins away from that direction has no exchange field.", "The finest k-mesh has 4,096 points. The directions' energies are summed on it by tetrahedra, which have no smearing but converge more slowly with the k-mesh. The density, the spin and orbital moments and the elements' shares have a Gaussian smearing of 0.1 eV. The PAW data and the cutoff, of 627 eV, are the defaults of the DFT code."]}, "run_times": {"this_property": ["r²SCAN single point (4 atoms, 512 k-points, spin-polarised): 11 s on 4 vCPUs (Intel Xeon).", "NumPy and SciPy, dipolar sum over the spin density: 2 s on 4 vCPUs (Intel Xeon).", "r²SCAN single point with force-theorem magnetic anisotropy, continued from the converged state (4 atoms, 512 k-points, 4,096-point k-mesh for the non-self-consistent bands, spin-polarised): 74 s on 4 vCPUs (Intel Xeon).", "Together these used 5.8 vCPU-minutes."]}}